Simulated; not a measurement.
{"fragment": "AlHCl", "formula": "AlHCl", "face": "CoAl(110)", "about": "Part of a network of reactions for the thermal atomic layer deposition of CoAl on itself. The slab was cut from the crystal at rev-vdW-DF2's lattice (a = 2.839 Å), and is 6.2 Å thick, with its lowest 50% of atoms held and Al and Co outermost. It's the face that NiAl and RhAl have lowest in rev-vdW-DF2, and its surface energy is 5% above that of CoAl's own lowest, (210), at the middle of the film's range of chemical potentials. In rev-vdW-DF2's tests of this slab with Cl, CO and an adatom, a finer k-mesh than the energies' moved an energy of adsorption by up to 0.02 eV (0.8%), a wider cell (where the site was the same) by 0.006 eV (0.3%), and more held layers by 0.04 eV (1.9%), where the percentages are of those energies' mean size. The clean slab has no moment in rev-vdW-DF2, but r²SCAN+rVV10 has a magnetic state that is 41 meV an atom lower, which isn't used.", "method": "Plane-wave PAW DFT. rev-vdW-DF2 made the structures and vibrations, from starts that learned potentials proposed, and r²SCAN+rVV10, optB88-vdW and RPBE are single points on those structures. optB88-vdW is close kin to rev-vdW-DF2, so their agreement shows little, and RPBE has no dispersion, so it binds large fragments too weakly. A star marks what is adsorbed. Each fragment is alone in its cell on a clean face, where a film that grows is crowded and rough. Energies are electronic, with no zero-point energy unless they say so. The slab is Al32Co32, with its lowest 32 atoms held, in a cell of 0.91 nm² by 22.5 Å, with a dipole correction. Its k-mesh is 2×2 shifted for structures and 3×3 shifted for energies, which are extrapolated from a Gaussian smearing of 0.2 eV. Each energy had a search for lower electronic states. rev-vdW-DF2's also tested for a magnet, and the other methods have spin only where it found one. Free molecules and solids were relaxed in rev-vdW-DF2 too, in cells and meshes of their own, and each method has one cutoff for them and the slab. Atoms count as bonded within 1.22 times the sum of their covalent radii plus 0.1 Å, and hollows of different stacking aren't told apart. Wavenumbers are with the slab held still, so by the reduced mass the stretch of a bond to one of its atoms is too low, by up to about half where that atom is much the lighter.", "search": "The learned potential PET-MAD relaxed 40 starts, which were made by docking it at random sites. It then tried 16 changes to the lowest. Another learned potential relaxed 96 more starts. DFT relaxed 2 of the proposed structures.", "known_errors": ["Against 9 binding energies of H, O and small molecules on Ru, Rh and Ir, derived from measurements, the mean absolute error was 0.33 eV (29% of the mean size) in rev-vdW-DF2, 0.49 (43%) in r²SCAN+rVV10, 0.33 (29%) in optB88-vdW and 0.29 (25%) in RPBE. In rev-vdW-DF2, all of them were too strong. RPBE's error is mostly that of NH₃ and two alkanes, which it binds too weakly or not at all. In rev-vdW-DF2, 7 differences between them of over 0.2 eV (0.61 on average) were 25% off, and 100% had the right sign. So rev-vdW-DF2 missed our pass mark (0.2 eV and 25%, with differences under 50% off and 85% right in sign). Trends between faces are barely tested. No measured case had a halogen, a precursor or a large ligand, or was on Mo or a compound.", "In all 26 whole reactions that were checked against tabulated enthalpies (of metal halides, carbonyls and RuO₄), all four methods put the way from the gaseous precursor to the film too far uphill, by a mean 1.6 to 1.9 eV a molecule (47% to 57% of the mean size). Their spread doesn't show this error, and how it's shared among the steps is unknown.", "A random 75 early fragments were searched again, about three times as hard and from another seed. In rev-vdW-DF2 that found a state over 0.1 eV lower (3% of a mean formation energy) in 6 of them, by at most 0.8 eV. The larger ones among them had had about 50 to 65 starts on PET-MAD, where later ones have 112."], "first_starts_that_became_something_else_on_PET-MAD": {"AlH* + Cl*": 8, "AlCl* + H*": 3, "Al* + Cl* + H*": 1}, "formation_energy_eV": {"reaction": "Al(solid) + HCl(g) → AlHCl*", "rev-vdW-DF2": -3.18, "r²SCAN+rVV10": -3.49, "optB88-vdW": -3.25, "RPBE": -2.75, "range": "0.74 eV, 23% of their mean size (0.31 eV without RPBE)", "signs": "agree"}, "in_rev-vdW-DF2": {"bonded": "Al to 2 Al and 2 Co; H to 1 Co", "bonds_to_the_slab_Å": {"Al1–Co(s)": [2.31, 2.37], "Al1–Al(s)": [2.78, 2.78], "H3–Co(s)": [1.53]}, "own_bonds_Å": {"Al1–Cl2": 2.1, "Al1–H3": 2.0}, "bader_charge_e": 0.55, "bader_charges_e": {"Al1": 1.71, "Cl2": -0.8, "H3": -0.36}, "work_function_eV": {"clean": 5.0, "with_it": 5.33}, "d_band_centre_of_the_bonded_atoms_when_clean_eV": -0.72, "largest_move_of_a_slab_atom_Å": 0.14, "wavenumbers_cm-1": "40 58 181 183 202 244 549 570 1770", "poses_and_their_eV_above_it_on_the_structures_mesh": [["Al to 2 Al and 2 Co; H to 1 Co", 0.0], ["Al to 2 Al and 1 Co; Cl to 1 Co", 0.9]], "structure_Å": "Al1 0.00 0.00 1.75; Cl2 -0.02 -0.02 3.85; H3 -1.14 -1.61 1.40; Al(s) -1.74 1.15 -0.09; Al(s) 1.66 -1.26 -0.09; Co(s) 0.75 1.07 -0.15; Co(s) -0.88 -1.24 -0.06"}, "run_times": ["a search for a fragment's poses with the learned potential PET-MAD (67 atoms): 193 s on 16 vCPUs (AMD EPYC).", "relaxations with a learned potential, and not DFT (67 atoms): 15 s on one shared H100.", "rev-vdW-DF2 relaxation of a slab, 3 runs (64 to 67 atoms): 17 to 48 s each on 16 vCPUs (AMD EPYC).", "rev-vdW-DF2 single point on a slab, with a search for lower electronic states, 3 runs (64 to 67 atoms): 11 to 349 s each on 16 vCPUs (AMD EPYC).", "r²SCAN+rVV10 single point on a slab, with a search for lower electronic states, 2 runs (64 to 67 atoms): 62 to 109 s each on 16 vCPUs (AMD EPYC).", "optB88-vdW single point on a slab, with a search for lower electronic states, 2 runs (64 to 67 atoms): 23 to 30 s each on 16 vCPUs (AMD EPYC).", "RPBE single point on a slab, with a search for lower electronic states, 2 runs (64 to 67 atoms): 15 to 20 s each on 16 vCPUs (AMD EPYC).", "rev-vdW-DF2 force constants of an adsorbate by finite differences in the DFT code (67 atoms): 217 s on 16 vCPUs (AMD EPYC)."]}